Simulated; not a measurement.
{"formula": "BaAtF", "space_group": "P4/nmm", "property": "relaxed structure and formation energy", "method": {"name": "r²SCAN+rVV10", "program": "our DFT code", "known_error": "On compounds with a large volume per atom in our tests, it missed measured formation enthalpies by 0.06 eV per atom and volumes by 1.7% on average."}, "notes": ["A learned potential took the relaxation's first steps, and DFT finished it. No distortion of lower symmetry was looked for, except any that an order of spins or orbitals brings, so the crystal may be unstable against one.", "The values with spin–orbit coupling rest on a further run, with no atom moved. All the others leave it out. In our tests on six compounds, our DFT code and VASP differed by 0.01 eV per atom on average in the coupling's effect on the formation energy.", "The hull is built from a list of measured and predicted phases of these elements, in the same method. Most of those were relaxed by a learned potential and then loosely by DFT, which in a few left the potential's cell as it was.", "The formation energy is relative to bcc Ba, solid At₂ (a calculated form, as the solid has never been made) and F₂ molecules.", "Our list of phases has no other structure of this formula, so none was compared.", "Nearly all the compounds of At from which the hull is built are copies of like elements' compounds, so a missing competing phase is likelier than usual.", "Spin–orbit coupling, left out unless a result names it, is strong in At. In our r²SCAN tests it raised four astatides' formation energies by 0.2 eV per At atom, lowered KAtF₄'s by as much, and narrowed the astatides' gaps by up to 0.9 eV.", "Astatine has no stable isotope, so this crystal is radioactive.", "The gap in r²SCAN+rVV10 is typically 20 to 30% too narrow, by our tests.", "With spin–orbit coupling a gap in r²SCAN+rVV10 is usually too narrow, so it needn't be nearer the real one than the gap without."], "values": {"formation_energy_eV_per_atom": -3.091, "energy_above_hull_meV_per_atom": 0, "band_gap_eV": 4.1, "gap_is_direct": true, "least_direct_gap_eV": 4.1, "density_g_per_cm3": 6.72, "volume_Å3_per_atom": 30.17, "magnetic_order": "none", "formation_energy_with_spin_orbit_eV_per_atom": -3.016, "band_gap_with_spin_orbit_eV": 3.22, "least_direct_gap_with_spin_orbit_eV": 3.22, "dimensions_of_bonding": 3, "is_polar": false, "nearest_neighbours_Å": {"Ba–F": 2.68, "Ba–At": 3.65}, "neighbours": {"Ba": "4 F at 2.68 Å and 6 At (4 at 3.65, 1 at 4.08 and 1 at 4.17 Å)", "At": "6 Ba (4 at 3.65, 1 at 4.08 and 1 at 4.17 Å)", "F": "4 Ba at 2.68 Å"}, "lowest_mixture_of_other_formulas": [{"formula": "BaAt2", "space_group": "Pnma", "share_of_atoms": 0.5, "formation_energy_eV_per_atom": -1.819, "structure_is_by_analogy": true}, {"formula": "BaF2", "space_group": "Fm-3m", "share_of_atoms": 0.5, "formation_energy_eV_per_atom": -4.222, "structure_is_from": "the Materials Project"}], "energy_above_that_mixture_meV_per_atom": -70}, "structure": {"origin_choice": 2, "cell": {"a": 4.683, "c": 8.255}, "sites": [["Ba", "2c", 0.25, 0.25, 0.159], ["At", "2c", 0.25, 0.25, 0.6537], ["F", "2a", 0.75, 0.25, 0]], "relaxed_in": "r²SCAN+rVV10", "before_relaxation": {"source": "a guess, made by putting other elements into another crystal's structure, with its cell estimated from like compounds, by learned potentials and a fit to DFT's volumes", "space_group": "P4/nmm", "origin_choice": 2, "cell": {"a": 4.787, "c": 8.32}, "sites": [["Ba", "2c", 0.25, 0.25, 0.1563], ["At", "2c", 0.25, 0.25, 0.6472], ["F", "2a", 0.75, 0.25, 0]]}}, "notes_on_the_results": {"notes": ["Through its 4 F, Ba shares edges with 4 Ba, and corners with 4 Ba (Ba–F–Ba 121°). That count leaves out At.", "The strongest bonds, judged by their lengths, form a three-dimensional network, which would be layers without the Ba–At bonds of 4.08 Å or more.", "The relaxed crystal is itself among the listed phases, one built by analogy with a form of BaIF.", "No moments survive from a start with parallel spins.", "The band gap is direct, at Γ."]}, "run_times": {"relaxation_and_ground_state": ["The learned potential PET-MAD, first guess at the structure, which DFT may not use (6 atoms): 11 s on 4 vCPUs (AMD EPYC).", "Our DFT code, r²SCAN+rVV10 single point, 3 runs (6 atoms): from 10 s (36 k-points) to 27 s (75 k-points, spin-polarised) on 4 vCPUs (Intel Xeon), summing to 59 s.", "Our DFT code, r²SCAN+rVV10 relaxation, unconverged (6 atoms, 75 k-points, 31 steps): 5.0 min on 4 vCPUs (Intel Xeon).", "Our DFT code, r²SCAN+rVV10 relaxation (6 atoms, 75 k-points, 2 steps): 18 s on 4 vCPUs (Intel Xeon).", "Our DFT code, r²SCAN+rVV10 single point with band energies, 2 runs (6 atoms, 75 k-points): 10 s (bands at 3 k-points) and 21 s (bands at 58 k-points) on 4 vCPUs (Intel Xeon).", "Our DFT code, r²SCAN+rVV10+SOC single point with band energies (6 atoms, 36 k-points, bands at 10 k-points): 59 s on 4 vCPUs (Intel Xeon).", "Our DFT code, r²SCAN+rVV10+SOC single point with band energies (6 atoms, 36 k-points, with a search for the band edges over many further k-points): 61 s on 16 vCPUs (Intel Xeon).", "Together these used 48 vCPU-minutes."]}}